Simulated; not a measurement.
{"material": "NbZn₃ on 4H-SiC(0001)", "family": "contacts to silicon carbide", "design": {"semiconductor": "4H-SiC", "face": "(0001)", "contact": "NbZn3"}, "name": "NbZn₃ on 4H-SiC(0001)", "semiconductor": "4H-SiC", "semiconductor_face": "(0001)", "contact": "NbZn3", "contact_structure": "relaxed from COD 2310977", "contact_space_group": "Pm-3m", "spin": "none, so any magnetic order is left out", "terminating_element": null, "segregated_element": null, "method": "Periodic cells of alternating semiconductor and contact, each with two interfaces and its own orientation of the contact, which takes the strain. The learned potential PET-MAD chose each cell's endings and arrangement. Our DFT code then relaxed all but the semiconductor's middle in r²SCAN (PAW, 480 eV). A barrier joins r²SCAN's Fermi level to the bulk's HSE06 band edges through the electrostatic potential in that middle, with spin–orbit coupling in the valence edge. It is the named face's, and the interface energy is the mean of that face's and the opposite one's. The interface energy is against the bulk semiconductor and the strained contact, whose strain energy is the learned potential's, at the chemical potentials given, which are in the middle of any range that is left free, and against the pure element for any added atoms. That with no reservoir has each cell at the potentials that favour it least, of those that the two crystals allow. A relaxation has settled once its forces are under 0.12 eV/Å and the next step promises under 0.03 eV, or once they are under 0.35 eV/Å and two steps have gained under 0.03 eV.", "check_against_measurements": {"summary": "This method failed its comparison with measurements on such contacts. Against 8 published barriers of cleanly laid or reacted contacts on bare 6H-SiC, it was 0.39 eV off (root mean square), and 0.18 eV too high on average. Seven more, on oxygen-covered 3C-SiC, were 0.71 eV too low. Over all 15, the difference between two contacts was 0.51 eV off, which is worse than the 0.41 eV of predicting none, and had the right sign in only 12 of 23 pairs that differ by 0.2 eV or more. Most compounds, and interface energies, are unchecked. The calculated gaps are 0.11 to 0.14 eV under the measured ones in Hara's thesis (Kyoto University). So these values are this method's, and aren't known to be a real contact's.", "properties": {}}, "notes": ["on this polar face the barrier is rough, as the potential's slope in the semiconductor's middle is followed in a straight line to the face", "every interface is clean and at 0 K; the search lets the outer 3 to 4 Å of each crystal mix, which for a reactive metal can take up most or all of the contact, as that may be only 11 Å thick", "the search is short and can miss the lowest arrangement, and the barriers have no image lowering or band bending", "the k-mesh is shifted to leave out the zone's centre, so states at a band's very edge aren't sampled; a negative barrier means that the Fermi level lies in the band, and its size is rough", "VASP supplied the band edges' small steps from the k-mesh to the true extrema, and the spin–orbit shift", "the search could add or remove outer atoms, so the element that meets the contact needn't be the one that usually ends this face"], "electron_barrier_eV": 1.17, "hole_barrier_eV": 1.97, "hse06_band_gap_eV": 3.14, "interface_energy_J_per_m2": 1.72, "interface_energy_with_no_reservoir_J_per_m2": 2.02, "values_are": "means over the cells", "cells_without_a_result": 0, "barrier_standard_error_eV": 0.17, "barrier_standard_error_is": "from these cells' scatter", "chemical_potentials_against_the_elements_eV": {"Si": -0.36, "C": -0.36, "Nb": -0.41, "Zn": -0.14}, "cells": [{"contact_face": "(100)", "contact_strains_percent": [0.3, -3.5], "area_angstrom2": 73.7, "formula": "C81Nb19Si89Zn51", "electron_barrier_eV": 1.14, "hole_barrier_eV": 2.0, "interface_energy_J_per_m2": 1.67, "rough_electron_barrier_at_the_opposite_face_eV": 1.49, "k_mesh": [6, 2, 1], "largest_force_eV_per_angstrom": 0.098, "relaxation_settled": true, "thickest_mixed_layer_angstrom": 0.1, "contact_atoms": 70, "contact_atoms_over_3.6_angstrom_from_the_semiconductors": 50, "structure_from_the_learned_potential": {"lattice_angstrom": [[0.0, 5.327, 0.0], [-13.841, -2.664, 0.0], [3.014, -1.303, 38.571]], "species": ["Zn", "Zn", "Zn", "Zn", "Zn", "Zn", "Zn", "Zn", "Zn", "Zn", "Zn", "Zn", "Zn", "Zn", "Zn", "Nb", "Nb", "Nb", "Nb", "Nb", "Si", "Si", "Si", "Si", "Si", "Si", "Zn", "Si", "Si", "C", "C", "C", "C", "C", "C", "C", "C", "C", "Si", "Si", "Si", "Si", "Si", "Si", "Si", "Si", "Si", "C", "C", "C", "C", "C", "C", "C", "C", "C", "Si", "Si", "Si", "Si", "Si", "Si", "Si", "Si", "Si", "C", "C", "C", "C", "C", "C", "C", "C", "C", "Si", "Si", "Si", "Si", "Si", "Si", "Si", "Si", "Si", "C", "C", "C", "C", "C", "C", "C", "C", "C", "Si", "Si", "Si", "Si", "Si", "Si", "Si", "Si", "Si", "C", "C", "C", "C", "C", "C", "C", "C", "C", "Si", "Si", "Si", "Si", "Si", "Si", "Si", "Si", "Si", "C", "C", "C", "C", "C", "C", "C", "C", "C", "Si", "Si", "Si", "Si", "Si", "Si", "Si", "Si", "Si", "C", "C", "C", "C", "C", "C", "C", "C", "C", "Si", "Si", "Si", "Si", "Si", "Si", "Si", "Si", "Si", "C", "C", "C", "C", "C", "C", "C", "C", "C", "Si", "Si", "Si", "Si", "Si", "Si", "Si", "Si", "Si", "C", "C", "C", "C", "C", "C", "C", "C", "C", "Si", "Si", "Si", "Si", "Si", "Si", "Si", "Si", "Si", "Nb", "Nb", "Nb", "Nb", "Zn", "Zn", "Zn", "Zn", "Zn", "Zn", "Zn", "Zn", "Zn", "Zn", "Zn", "Zn", "Zn", "Zn", "Zn", "Zn", "Zn", "Zn", "Zn", "Zn", "Nb", "Nb", "Nb", "Nb", "Nb", "Zn", "Zn", "Zn", "Zn", "Zn", "Zn", "Zn", "Zn", "Zn", "Zn", "Zn", "Zn", "Zn", "Zn", "Zn", "Nb", "Nb", "Nb", "Nb", "Nb"], "cartesian_positions_angstrom": [[-6.199, 0.071, -16.23], [-9.047, 0.068, -16.229], [-6.199, 2.685, -16.21], [-9.064, 2.675, -16.198], [-11.756, 2.676, -16.191], [-0.732, -0.051, -16.176], [-0.723, 2.677, -16.175], [-11.753, 0.083, -16.186], [-3.475, 0.035, -16.174], [-3.448, 2.703, -16.151], [-7.646, -1.325, -14.579], [-13.147, -1.328, -14.546], [-4.874, 1.449, -14.275], [-2.132, 3.915, -14.19], [-10.339, 1.444, -14.176], [-7.612, 1.324, -14.161], [-4.925, 4.128, -14.148], [-10.383, -1.21, -14.126], [-2.062, 1.238, -14.083], [-13.153, 1.333, -13.994], [-3.388, -0.021, -12.329], [-8.903, -0.128, -12.319], [-6.368, -0.12, -12.299], [-11.439, 2.757, -12.284], [-0.946, 2.605, -12.266], [-7.619, 2.957, -12.264], [-3.966, 2.608, -12.249], [-12.247, -0.264, -12.207], [-0.135, 0.279, -12.193], [-10.846, 2.65, -10.448], [-3.118, -0.026, -10.428], [-9.206, 0.003, -10.432], [-1.472, 2.677, -10.408], [-6.164, 0.003, -10.404], [-7.685, 2.689, -10.396], [-4.57, 2.64, -10.34], [-12.274, -0.006, -10.335], [-0.056, 0.016, -10.326], [-9.25, 1.783, -9.844], [-6.12, 1.782, -9.804], [-3.056, 1.761, -9.78], [-10.743, -0.898, -9.776], [-4.631, 4.405, -9.774], [-1.572, 4.435, -9.767], [-12.341, 1.769, -9.74], [-7.685, -0.874, -9.742], [-13.821, -0.883, -9.694], [-9.238, 1.78, -7.927], [-6.154, 1.776, -7.897], [-10.752, -0.896, -7.887], [-3.053, 1.762, -7.882], [-4.621, -0.888, -7.882], [-1.554, 4.434, -7.875], [-12.314, 1.775, -7.863], [-7.691, -0.885, -7.868], [-13.836, -0.886, -7.832], [-7.693, 0.896, -7.261], [-4.613, 0.888, -7.257], [-10.762, 0.886, -7.258], [-3.085, 3.542, -7.247], [-9.223, 3.545, -7.249], [-6.151, 3.547, -7.246], [-12.292, -1.777, -7.23], [-1.537, 0.879, -7.227], [-0.011, 3.556, -7.225], [-1.538, 0.884, -5.339], [-12.298, -1.776, -5.343], [-13.843, 0.89, -5.339], [-9.227, -1.78, -5.354], [-10.763, 0.886, -5.359], [-6.152, 3.552, -5.351], [-7.692, 0.891, -5.359], [-3.078, 3.549, -5.352], [-4.614, 0.888, -5.357], [-13.841, -0.89, -4.721], [-10.761, -0.888, -4.724], [-12.3, 1.774, -4.723], [-7.69, -0.888, -4.729], [-9.227, 1.775, -4.726], [-4.614, 4.44, -4.727], [-6.152, 1.776, -4.728], [-1.542, 4.437, -4.719], [-3.079, 1.774, -4.724], [-13.841, -0.888, -2.836], [-10.765, -0.888, -2.836], [-12.303, 1.776, -2.836], [-7.69, -0.888, -2.836], [-9.227, 1.776, -2.836], [-4.614, 4.44, -2.836], [-6.152, 1.776, -2.836], [-1.538, 4.44, -2.836], [-3.076, 1.776, -2.836], [-12.303, 0.0, -2.205], [-9.227, 0.0, -2.205], [-10.765, 2.664, -2.205], [-6.152, 0.0, -2.205], [-7.69, 2.664, -2.205], [-3.076, 0.0, -2.205], [-4.614, 2.664, -2.205], [0.0, 0.0, -2.205], [-1.538, 2.664, -2.205], [-12.303, 0.0, -0.312], [-9.227, 0.0, -0.312], [-10.765, 2.664, -0.312], [-6.152, 0.0, -0.312], [-7.69, 2.664, -0.312], [-3.076, 0.0, -0.312], [-4.614, 2.664, -0.312], [0.0, 0.0, -0.312], [-1.538, 2.664, -0.312], [-13.841, -0.888, 0.312], [-10.765, -0.888, 0.312], [-12.303, 1.776, 0.312], [-7.69, -0.888, 0.312], [-9.227, 1.776, 0.312], [-4.614, 4.44, 0.312], [-6.152, 1.776, 0.312], [-1.538, 4.44, 0.312], [-3.076, 1.776, 0.312], [-13.841, -0.888, 2.199], [-10.765, -0.888, 2.199], [-12.303, 1.776, 2.199], [-7.69, -0.888, 2.199], [-9.227, 1.776, 2.199], [-4.614, 4.44, 2.199], [-6.152, 1.776, 2.199], [-1.538, 4.44, 2.199], [-3.076, 1.776, 2.199], [-1.538, 0.888, 2.83], [-12.303, -1.776, 2.83], [-13.841, 0.888, 2.83], [-9.227, -1.776, 2.83], [-10.765, 0.888, 2.83], [-6.152, 3.552, 2.83], [-7.69, 0.888, 2.83], [-3.076, 3.552, 2.83], [-4.614, 0.888, 2.83], [-1.539, 0.884, 4.73], [-12.305, -1.769, 4.724], [-13.842, 0.887, 4.728], [-9.224, -1.777, 4.728], [-10.762, 0.894, 4.724], [-6.152, 3.552, 4.732], [-7.687, 0.884, 4.73], [-3.074, 3.552, 4.732], [-4.613, 0.891, 4.732], [-13.848, -0.89, 5.348], [-10.761, -0.882, 5.333], [-12.306, 1.782, 5.333], [-7.69, -0.891, 5.358], [-9.219, 1.774, 5.347], [-4.613, 4.441, 5.347], [-6.153, 1.777, 5.35], [-1.535, 4.436, 5.358], [-3.072, 1.777, 5.351], [-12.308, 1.785, 7.218], [-10.759, -0.879, 7.217], [-4.613, 4.442, 7.239], [-6.157, 1.78, 7.248], [-3.068, 1.78, 7.249], [-9.215, 1.774, 7.248], [-0.012, 1.774, 7.248], [-7.696, -0.889, 7.269], [-1.53, 4.439, 7.27], [-12.304, 0.005, 7.821], [-10.763, 2.669, 7.821], [-4.613, 2.662, 7.858], [-6.148, 0.005, 7.869], [-3.079, 0.005, 7.87], [-9.238, 0.004, 7.886], [-13.828, 2.667, 7.886], [-7.685, 2.664, 7.898], [-1.54, 2.665, 7.899], [-12.307, 0.005, 9.684], [-10.766, 2.669, 9.685], [-4.616, 2.649, 9.741], [-6.141, 0.008, 9.764], [-3.091, 0.008, 9.766], [-9.245, 0.007, 9.81], [-13.828, 2.67, 9.81], [-7.695, 2.668, 9.83], [-1.537, 2.668, 9.832], [-12.244, 1.751, 10.361], [-10.828, -0.912, 10.362], [-4.616, 4.42, 10.392], [-9.265, 1.8, 10.388], [-13.806, -0.865, 10.389], [-7.691, -0.86, 10.402], [-1.539, 4.467, 10.404], [-6.131, 1.774, 10.44], [-3.101, 1.775, 10.441], [-9.589, 0.022, 12.372], [-13.476, 2.684, 12.372], [-7.585, 2.704, 12.413], [-1.638, 2.706, 12.414], [-10.426, 2.72, 12.506], [-12.637, 0.057, 12.508], [-4.603, 3.208, 12.564], [-2.445, 0.083, 12.572], [-6.774, 0.081, 12.573], [-11.536, -1.281, 14.372], [-11.522, 1.383, 14.374], [-5.931, 1.461, 14.458], [-3.282, 1.464, 14.459], [-3.204, 4.061, 14.538], [-6.01, 4.056, 14.538], [-8.718, 1.385, 14.53], [-0.501, 1.386, 14.531], [-8.729, -1.306, 14.535], [-0.49, 4.019, 14.535], [-10.159, 2.711, 16.413], [-7.376, 0.062, 16.471], [-1.844, 0.06, 16.477], [-12.904, 0.046, 16.414], [-4.608, 2.736, 16.443], [-10.16, 0.048, 16.427], [-7.387, 2.721, 16.515], [-1.833, 2.719, 16.518], [-12.906, 2.71, 16.423], [-4.61, 0.081, 16.481], [-11.532, 1.382, 18.416], [-8.786, -1.271, 18.43], [-3.224, 4.064, 18.453], [-0.427, 1.382, 18.439], [-5.99, 1.402, 18.45], [-8.789, 1.386, 18.433], [-5.99, 4.064, 18.448], [-0.43, 4.051, 18.437], [-11.532, -1.29, 18.417], [-3.223, 1.396, 18.454], [-10.15, 2.709, 20.456], [-7.394, 0.068, 20.408], [-1.821, 0.061, 20.416], [-12.918, 0.039, 20.435], [-4.613, 2.737, 20.438], [-10.164, 0.045, 20.396], [-7.398, 2.731, 20.397], [-1.824, 2.723, 20.406], [-12.902, 2.703, 20.42], [-4.612, 0.077, 20.411]]}, "structure_relaxed_in_r2scan": {"lattice_angstrom": [[0.0, 5.327, 0.0], [-13.841, -2.664, 0.0], [3.026, -1.367, 38.607]], "species": ["Zn", "Zn", "Zn", "Zn", "Zn", "Zn", "Zn", "Zn", "Zn", "Zn", "Zn", "Zn", "Zn", "Zn", "Zn", "Nb", "Nb", "Nb", "Nb", "Nb", "Si", "Si", "Si", "Si", "Si", "Si", "Zn", "Si", "Si", "C", "C", "C", "C", "C", "C", "C", "C", "C", "Si", "Si", "Si", "Si", "Si", "Si", "Si", "Si", "Si", "C", "C", "C", "C", "C", "C", "C", "C", "C", "Si", "Si", "Si", "Si", "Si", "Si", "Si", "Si", "Si", "C", "C", "C", "C", "C", "C", "C", "C", "C", "Si", "Si", "Si", "Si", "Si", "Si", "Si", "Si", "Si", "C", "C", "C", "C", "C", "C", "C", "C", "C", "Si", "Si", "Si", "Si", "Si", "Si", "Si", "Si", "Si", "C", "C", "C", "C", "C", "C", "C", "C", "C", "Si", "Si", "Si", "Si", "Si", "Si", "Si", "Si", "Si", "C", "C", "C", "C", "C", "C", "C", "C", "C", "Si", "Si", "Si", "Si", "Si", "Si", "Si", "Si", "Si", "C", "C", "C", "C", "C", "C", "C", "C", "C", "Si", "Si", "Si", "Si", "Si", "Si", "Si", "Si", "Si", "C", "C", "C", "C", "C", "C", "C", "C", "C", "Si", "Si", "Si", "Si", "Si", "Si", "Si", "Si", "Si", "C", "C", "C", "C", "C", "C", "C", "C", "C", "Si", "Si", "Si", "Si", "Si", "Si", "Si", "Si", "Si", "Nb", "Nb", "Nb", "Nb", "Zn", "Zn", "Zn", "Zn", "Zn", "Zn", "Zn", "Zn", "Zn", "Zn", "Zn", "Zn", "Zn", "Zn", "Zn", "Zn", "Zn", "Zn", "Zn", "Zn", "Nb", "Nb", "Nb", "Nb", "Nb", "Zn", "Zn", "Zn", "Zn", "Zn", "Zn", "Zn", "Zn", "Zn", "Zn", "Zn", "Zn", "Zn", "Zn", "Zn", "Nb", "Nb", "Nb", "Nb", "Nb"], "cartesian_positions_angstrom": [[-6.226, 0.128, -16.241], [-9.054, 0.121, -16.231], [-6.216, 2.742, -16.218], [-9.066, 2.725, -16.203], [-11.759, 2.729, -16.228], [-0.773, -0.001, -16.195], [-0.745, 2.73, -16.212], [-11.757, 0.139, -16.214], [-3.494, 0.106, -16.203], [-3.466, 2.764, -16.181], [-7.661, -1.31, -14.551], [-13.167, -1.278, -14.571], [-4.877, 1.536, -14.338], [-2.134, 3.98, -14.21], [-10.352, 1.496, -14.216], [-7.629, 1.344, -14.143], [-4.91, 4.228, -14.17], [-10.438, -1.15, -14.137], [-2.059, 1.305, -14.095], [-13.151, 1.379, -14.015], [-3.378, 0.04, -12.329], [-8.889, -0.155, -12.308], [-6.408, -0.139, -12.284], [-11.388, 2.778, -12.283], [-0.958, 2.632, -12.258], [-7.603, 2.959, -12.219], [-4.118, 2.667, -12.26], [-12.292, -0.234, -12.21], [-0.093, 0.318, -12.197], [-10.84, 2.654, -10.448], [-3.105, -0.017, -10.432], [-9.206, -0.003, -10.421], [-1.466, 2.688, -10.409], [-6.169, -0.002, -10.391], [-7.683, 2.68, -10.364], [-4.58, 2.646, -10.327], [-12.267, 0.0, -10.333], [-0.046, 0.027, -10.33], [-9.246, 1.776, -9.837], [-6.123, 1.772, -9.787], [-3.056, 1.772, -9.793], [-10.74, -0.89, -9.774], [-4.628, 4.416, -9.779], [-1.562, 4.447, -9.771], [-12.336, 1.773, -9.741], [-7.686, -0.877, -9.728], [-13.818, -0.874, -9.694], [-9.24, 1.781, -7.915], [-6.157, 1.774, -7.882], [-10.755, -0.898, -7.88], [-3.05, 1.768, -7.885], [-4.62, -0.881, -7.879], [-1.555, 4.439, -7.874], [-12.316, 1.774, -7.86], [-7.688, -0.886, -7.855], [-13.834, -0.884, -7.831], [-7.694, 0.894, -7.253], [-4.611, 0.892, -7.258], [-10.763, 0.886, -7.256], [-3.085, 3.547, -7.251], [-9.224, 3.548, -7.247], [-6.146, 3.548, -7.245], [-12.295, -1.778, -7.231], [-1.539, 0.883, -7.23], [-0.015, 3.559, -7.228], [-1.538, 0.885, -5.338], [-12.3, -1.778, -5.341], [-13.846, 0.89, -5.34], [-9.227, -1.782, -5.35], [-10.765, 0.884, -5.355], [-6.15, 3.553, -5.348], [-7.694, 0.891, -5.351], [-3.079, 3.55, -5.351], [-4.612, 0.891, -5.355], [-13.842, -0.889, -4.723], [-10.762, -0.891, -4.726], [-12.303, 1.773, -4.725], [-7.689, -0.889, -4.73], [-9.228, 1.774, -4.726], [-4.614, 4.442, -4.728], [-6.152, 1.777, -4.73], [-1.543, 4.438, -4.722], [-3.078, 1.777, -4.725], [-13.841, -0.888, -2.836], [-10.765, -0.888, -2.836], [-12.303, 1.776, -2.836], [-7.69, -0.888, -2.836], [-9.227, 1.776, -2.836], [-4.614, 4.44, -2.836], [-6.152, 1.776, -2.836], [-1.538, 4.44, -2.836], [-3.076, 1.776, -2.836], [-12.303, 0.0, -2.205], [-9.227, 0.0, -2.205], [-10.765, 2.664, -2.205], [-6.152, 0.0, -2.205], [-7.69, 2.664, -2.205], [-3.076, 0.0, -2.205], [-4.614, 2.664, -2.205], [0.0, 0.0, -2.205], [-1.538, 2.664, -2.205], [-12.303, 0.0, -0.312], [-9.227, 0.0, -0.312], [-10.765, 2.664, -0.312], [-6.152, 0.0, -0.312], [-7.69, 2.664, -0.312], [-3.076, 0.0, -0.312], [-4.614, 2.664, -0.312], [0.0, 0.0, -0.312], [-1.538, 2.664, -0.312], [-13.841, -0.888, 0.312], [-10.765, -0.888, 0.312], [-12.303, 1.776, 0.312], [-7.69, -0.888, 0.312], [-9.227, 1.776, 0.312], [-4.614, 4.44, 0.312], [-6.152, 1.776, 0.312], [-1.538, 4.44, 0.312], [-3.076, 1.776, 0.312], [-13.841, -0.888, 2.199], [-10.765, -0.888, 2.199], [-12.303, 1.776, 2.199], [-7.69, -0.888, 2.199], [-9.227, 1.776, 2.199], [-4.614, 4.44, 2.199], [-6.152, 1.776, 2.199], [-1.538, 4.44, 2.199], [-3.076, 1.776, 2.199], [-1.538, 0.888, 2.83], [-12.303, -1.776, 2.83], [-13.841, 0.888, 2.83], [-9.227, -1.776, 2.83], [-10.765, 0.888, 2.83], [-6.152, 3.552, 2.83], [-7.69, 0.888, 2.83], [-3.076, 3.552, 2.83], [-4.614, 0.888, 2.83], [-1.541, 0.882, 4.727], [-12.307, -1.77, 4.723], [-13.844, 0.886, 4.726], [-9.225, -1.778, 4.726], [-10.761, 0.894, 4.723], [-6.155, 3.552, 4.728], [-7.686, 0.882, 4.727], [-3.072, 3.552, 4.729], [-4.613, 0.885, 4.731], [-13.851, -0.891, 5.348], [-10.762, -0.883, 5.334], [-12.307, 1.78, 5.335], [-7.691, -0.892, 5.36], [-9.216, 1.773, 5.348], [-4.614, 4.436, 5.351], [-6.153, 1.776, 5.351], [-1.536, 4.436, 5.36], [-3.073, 1.777, 5.352], [-12.305, 1.782, 7.215], [-10.763, -0.882, 7.215], [-4.614, 4.44, 7.239], [-6.162, 1.776, 7.242], [-3.065, 1.777, 7.242], [-9.215, 1.77, 7.244], [-0.013, 1.769, 7.244], [-7.7, -0.89, 7.267], [-1.528, 4.438, 7.268], [-12.308, 0.001, 7.823], [-10.761, 2.665, 7.824], [-4.614, 2.654, 7.855], [-6.15, 0.003, 7.873], [-3.078, 0.004, 7.874], [-9.241, 0.002, 7.887], [-13.828, 2.664, 7.887], [-7.687, 2.664, 7.9], [-1.54, 2.664, 7.9], [-12.307, 0.002, 9.681], [-10.762, 2.665, 9.682], [-4.614, 2.645, 9.728], [-6.146, 0.009, 9.759], [-3.082, 0.01, 9.76], [-9.243, 0.004, 9.806], [-13.825, 2.669, 9.806], [-7.69, 2.671, 9.831], [-1.536, 2.671, 9.831], [-12.236, 1.746, 10.372], [-10.833, -0.918, 10.372], [-4.614, 4.417, 10.393], [-9.264, 1.802, 10.403], [-13.804, -0.862, 10.403], [-7.689, -0.853, 10.414], [-1.539, 4.475, 10.415], [-6.122, 1.772, 10.451], [-3.105, 1.773, 10.451], [-9.641, 0.015, 12.392], [-13.425, 2.679, 12.392], [-7.563, 2.686, 12.418], [-1.662, 2.686, 12.418], [-10.368, 2.713, 12.575], [-12.697, 0.051, 12.574], [-4.616, 3.417, 12.572], [-2.356, 0.053, 12.624], [-6.865, 0.052, 12.622], [-11.534, -1.301, 14.414], [-11.531, 1.363, 14.412], [-5.948, 1.43, 14.487], [-3.27, 1.431, 14.492], [-3.218, 4.027, 14.578], [-6.008, 4.028, 14.58], [-8.741, 1.409, 14.545], [-0.483, 1.409, 14.545], [-8.7, -1.286, 14.546], [-0.525, 4.042, 14.546], [-10.166, 2.709, 16.454], [-7.378, 0.057, 16.518], [-1.848, 0.06, 16.517], [-12.899, 0.044, 16.453], [-4.613, 2.716, 16.476], [-10.152, 0.044, 16.444], [-7.396, 2.719, 16.537], [-1.828, 2.722, 16.54], [-12.914, 2.706, 16.443], [-4.613, 0.058, 16.506], [-11.525, 1.382, 18.449], [-8.794, -1.278, 18.461], [-3.23, 4.053, 18.47], [-0.438, 1.372, 18.463], [-5.99, 1.394, 18.464], [-8.784, 1.375, 18.464], [-5.996, 4.054, 18.47], [-0.432, 4.049, 18.465], [-11.541, -1.282, 18.45], [-3.233, 1.394, 18.467], [-10.15, 2.709, 20.457], [-7.388, 0.056, 20.414], [-1.832, 0.058, 20.426], [-12.921, 0.038, 20.444], [-4.611, 2.727, 20.458], [-10.159, 0.045, 20.44], [-7.386, 2.72, 20.426], [-1.832, 2.718, 20.43], [-12.909, 2.699, 20.443], [-4.615, 0.069, 20.439]]}}, {"contact_face": "(111)", "contact_strains_percent": [-3.5, -3.5], "area_angstrom2": 24.6, "formula": "C27Nb5Si27Zn18", "electron_barrier_eV": 0.9, "hole_barrier_eV": 2.24, "interface_energy_J_per_m2": 1.56, "rough_electron_barrier_at_the_opposite_face_eV": 3.19, "k_mesh": [6, 6, 1], "largest_force_eV_per_angstrom": 0.061, "relaxation_settled": true, "thickest_mixed_layer_angstrom": 0.0, "contact_atoms": 23, "contact_atoms_over_3.6_angstrom_from_the_semiconductors": 16, "structure_from_the_learned_potential": {"lattice_angstrom": [[0.0, 5.327, 0.0], [-4.614, -2.664, 0.0], [-1.529, -0.886, 36.34]], "species": ["Nb", "Zn", "Zn", "Zn", "Zn", "Zn", "Zn", "C", "C", "C", "Si", "Si", "Si", "C", "C", "C", "Si", "Si", "Si", "C", "C", "C", "Si", "Si", "Si", "C", "C", "C", "Si", "Si", "Si", "C", "C", "C", "Si", "Si", "Si", "C", "C", "C", "Si", "Si", "Si", "C", "C", "C", "Si", "Si", "Si", "C", "C", "C", "Si", "Si", "Si", "C", "C", "C", "Si", "Si", "Si", "Nb", "Zn", "Zn", "Zn", "Zn", "Zn", "Zn", "Nb", "Zn", "Zn", "Zn", "Nb", "Zn", "Zn", "Zn", "Nb"], "cartesian_positions_angstrom": [[-0.009, 3.542, -14.577], [-4.621, -1.766, -14.522], [-2.297, -0.463, -14.516], [-2.332, 2.2, -14.518], [-0.026, 5.063, -12.326], [-3.3, 0.138, -12.322], [-1.32, 2.771, -12.325], [-3.074, -0.004, -10.367], [-4.618, -2.662, -10.369], [-1.544, 2.658, -10.367], [-1.543, 4.438, -9.795], [-4.616, -0.893, -9.795], [-3.076, 1.776, -9.795], [-4.615, -0.891, -7.877], [-3.076, 1.774, -7.877], [-1.54, 4.438, -7.877], [-4.614, 0.886, -7.259], [-1.538, 0.886, -7.258], [-3.077, 3.549, -7.257], [-1.538, 0.887, -5.348], [-3.076, -1.776, -5.347], [-4.614, 0.887, -5.348], [-4.614, -0.889, -4.734], [-1.538, 4.439, -4.734], [-3.076, 1.775, -4.734], [-4.614, -0.888, -2.836], [-1.538, 4.44, -2.836], [-3.076, 1.776, -2.836], [-3.076, 0.0, -2.205], [0.0, 0.0, -2.205], [-1.538, 2.664, -2.205], [-3.076, 0.0, -0.312], [0.0, 0.0, -0.312], [-1.538, 2.664, -0.312], [-4.614, -0.888, 0.312], [-1.538, 4.44, 0.312], [-3.076, 1.776, 0.312], [-4.614, -0.888, 2.199], [-1.538, 4.44, 2.199], [-3.076, 1.776, 2.199], [-1.538, 0.888, 2.83], [-3.076, -1.776, 2.83], [-4.614, 0.888, 2.83], [-1.539, 0.89, 4.729], [-3.074, -1.774, 4.729], [-4.613, 0.886, 4.729], [-4.613, -0.892, 5.348], [-1.533, 4.442, 5.348], [-3.079, 1.779, 5.348], [-1.529, 4.445, 7.244], [-3.082, 1.783, 7.243], [-4.614, -0.894, 7.244], [-3.075, 0.002, 7.855], [-1.537, 2.665, 7.859], [-4.613, 2.666, 7.895], [-3.077, 0.003, 9.728], [-1.539, 2.667, 9.743], [-4.616, 2.666, 9.84], [-3.056, 1.759, 10.391], [-4.608, -0.858, 10.39], [-1.567, -0.892, 10.391], [-4.61, 2.658, 12.468], [-2.316, 1.342, 12.717], [-2.282, 3.992, 12.719], [-4.615, -0.027, 12.72], [-3.844, -1.351, 14.9], [-1.52, -0.011, 14.902], [-3.845, 1.331, 14.901], [-1.533, 2.653, 14.982], [-0.761, 3.992, 17.222], [-0.761, 1.314, 17.223], [-3.076, 2.653, 17.224], [-3.072, -0.01, 17.179], [-2.308, 1.314, 19.487], [-2.308, 3.995, 19.488], [-4.598, -0.01, 19.489], [-4.61, 2.655, 19.512]]}, "structure_relaxed_in_r2scan": {"lattice_angstrom": [[0.0, 5.327, 0.0], [-4.614, -2.664, 0.0], [-1.523, -0.877, 36.381]], "species": ["Nb", "Zn", "Zn", "Zn", "Zn", "Zn", "Zn", "C", "C", "C", "Si", "Si", "Si", "C", "C", "C", "Si", "Si", "Si", "C", "C", "C", "Si", "Si", "Si", "C", "C", "C", "Si", "Si", "Si", "C", "C", "C", "Si", "Si", "Si", "C", "C", "C", "Si", "Si", "Si", "C", "C", "C", "Si", "Si", "Si", "C", "C", "C", "Si", "Si", "Si", "C", "C", "C", "Si", "Si", "Si", "Nb", "Zn", "Zn", "Zn", "Zn", "Zn", "Zn", "Nb", "Zn", "Zn", "Zn", "Nb", "Zn", "Zn", "Zn", "Nb"], "cartesian_positions_angstrom": [[-0.004, 3.548, -14.63], [-4.624, -1.756, -14.513], [-2.287, -0.455, -14.511], [-2.329, 2.195, -14.51], [-0.047, 5.076, -12.314], [-3.282, 0.161, -12.313], [-1.303, 2.755, -12.313], [-3.074, -0.002, -10.357], [-4.616, -2.662, -10.357], [-1.54, 2.66, -10.357], [-1.541, 4.439, -9.781], [-4.612, -0.893, -9.782], [-3.072, 1.776, -9.782], [-4.614, -0.89, -7.87], [-3.076, 1.776, -7.87], [-1.54, 4.438, -7.87], [-4.614, 0.887, -7.254], [-1.538, 0.886, -7.253], [-3.076, 3.55, -7.252], [-1.538, 0.887, -5.346], [-3.076, -1.776, -5.345], [-4.614, 0.887, -5.346], [-4.614, -0.888, -4.735], [-1.538, 4.439, -4.735], [-3.076, 1.775, -4.735], [-4.614, -0.888, -2.836], [-1.538, 4.44, -2.836], [-3.076, 1.776, -2.836], [-3.076, 0.0, -2.205], [0.0, 0.0, -2.205], [-1.538, 2.664, -2.205], [-3.076, 0.0, -0.312], [0.0, 0.0, -0.312], [-1.538, 2.664, -0.312], [-4.614, -0.888, 0.312], [-1.538, 4.44, 0.312], [-3.076, 1.776, 0.312], [-4.614, -0.888, 2.199], [-1.538, 4.44, 2.199], [-3.076, 1.776, 2.199], [-1.538, 0.888, 2.83], [-3.076, -1.776, 2.83], [-4.614, 0.888, 2.83], [-1.54, 0.888, 4.734], [-3.075, -1.775, 4.734], [-4.614, 0.885, 4.734], [-4.615, -0.894, 5.347], [-1.534, 4.441, 5.346], [-3.08, 1.778, 5.346], [-1.531, 4.441, 7.248], [-3.082, 1.779, 7.247], [-4.616, -0.897, 7.248], [-3.076, -0.001, 7.855], [-1.539, 2.662, 7.86], [-4.614, 2.662, 7.888], [-3.076, -0.001, 9.727], [-1.539, 2.663, 9.746], [-4.615, 2.663, 9.859], [-3.047, 1.748, 10.403], [-4.607, -0.849, 10.402], [-1.577, -0.902, 10.404], [-4.614, 2.662, 12.455], [-2.33, 1.339, 12.736], [-2.284, 4.003, 12.735], [-4.615, -0.027, 12.732], [-3.848, -1.345, 14.919], [-1.522, -0.009, 14.925], [-3.845, 1.336, 14.924], [-1.533, 2.657, 14.98], [-0.764, 3.988, 17.246], [-0.76, 1.32, 17.238], [-3.073, 2.656, 17.24], [-3.07, -0.009, 17.207], [-2.302, 1.324, 19.506], [-2.304, 3.996, 19.503], [-4.601, -0.003, 19.502], [-4.606, 2.661, 19.535]]}}, {"contact_face": "(110)", "contact_strains_percent": [5.1, -3.5], "area_angstrom2": 65.5, "formula": "C64Nb17Si72Zn49", "electron_barrier_eV": 1.47, "hole_barrier_eV": 1.66, "interface_energy_J_per_m2": 1.93, "rough_electron_barrier_at_the_opposite_face_eV": 1.47, "k_mesh": [6, 2, 1], "largest_force_eV_per_angstrom": 0.07, "relaxation_settled": true, "thickest_mixed_layer_angstrom": 0.0, "contact_atoms": 66, "contact_atoms_over_3.6_angstrom_from_the_semiconductors": 43, "structure_from_the_learned_potential": {"lattice_angstrom": [[0.0, 5.327, 0.0], [-12.303, 0.0, 0.0], [-4.353, -0.302, 37.428]], "species": ["Zn", "Zn", "Zn", "Nb", "Nb", "Nb", "Zn", "Zn", "Zn", "Zn", "Zn", "Zn", "Nb", "Nb", "Zn", "Zn", "Nb", "Zn", "Si", "Si", "Si", "Si", "Si", "Si", "Si", "Si", "C", "C", "C", "C", "C", "C", "C", "C", "Si", "Si", "Si", "Si", "Si", "Si", "Si", "Si", "C", "C", "C", "C", "C", "C", "C", "C", "Si", "Si", "Si", "Si", "Si", "Si", "Si", "Si", "C", "C", "C", "C", "C", "C", "C", "C", "Si", "Si", "Si", "Si", "Si", "Si", "Si", "Si", "C", "C", "C", "C", "C", "C", "C", "C", "Si", "Si", "Si", "Si", "Si", "Si", "Si", "Si", "C", "C", "C", "C", "C", "C", "C", "C", "Si", "Si", "Si", "Si", "Si", "Si", "Si", "Si", "C", "C", "C", "C", "C", "C", "C", "C", "Si", "Si", "Si", "Si", "Si", "Si", "Si", "Si", "C", "C", "C", "C", "C", "C", "C", "C", "Si", "Si", "Si", "Si", "Si", "Si", "Si", "Si", "C", "C", "C", "C", "C", "C", "C", "C", "Si", "Si", "Si", "Si", "Si", "Si", "Si", "Si", "Nb", "Nb", "Zn", "Zn", "Zn", "Zn", "Zn", "Zn", "Zn", "Zn", "Zn", "Zn", "Nb", "Zn", "Zn", "Nb", "Nb", "Zn", "Zn", "Zn", "Zn", "Zn", "Zn", "Zn", "Nb", "Nb", "Nb", "Zn", "Zn", "Zn", "Zn", "Zn", "Zn", "Zn", "Zn", "Zn", "Nb", "Nb", "Nb", "Zn", "Zn", "Zn", "Zn", "Zn", "Zn", "Zn", "Zn", "Zn"], "cartesian_positions_angstrom": [[-4.385, 3.114, -14.21], [-0.239, 3.113, -14.212], [-8.466, 3.111, -14.166], [-4.389, 0.456, -14.164], [-0.236, 0.446, -14.172], [-8.474, 0.448, -14.058], [-2.284, 1.741, -12.959], [-2.339, 4.496, -12.951], [-6.362, 4.412, -12.777], [-10.57, 1.819, -12.771], [-6.372, 1.76, -12.699], [-10.564, 4.468, -12.692], [-4.112, 3.062, -11.501], [-0.526, 3.166, -11.494], [-4.333, 0.441, -11.461], [-0.308, 0.463, -11.471], [-8.462, 3.116, -11.445], [-8.456, 0.454, -11.371], [-10.712, 4.005, -9.928], [-6.219, 2.22, -9.927], [-1.938, 4.571, -9.856], [-2.685, 1.672, -9.861], [-9.565, 1.786, -9.625], [-7.356, 4.451, -9.619], [-11.919, 1.828, -9.613], [-5.004, 4.382, -9.607], [-10.764, 4.395, -7.962], [-6.159, 1.826, -7.96], [-1.577, 4.441, -7.935], [-3.028, 1.787, -7.939], [-9.224, 1.749, -7.797], [-12.29, 1.735, -7.802], [-7.701, 4.456, -7.787], [-4.629, 4.457, -7.796], [-4.605, 0.933, -7.312], [-0.02, 3.548, -7.297], [-3.077, 3.548, -7.264], [-7.667, 0.91, -7.241], [-1.543, 0.869, -7.248], [-9.241, 3.545, -7.238], [-10.756, 0.832, -7.222], [-6.164, 3.558, -7.186], [-12.309, 3.555, -5.38], [-1.543, 0.879, -5.353], [-9.237, 3.552, -5.344], [-10.762, 0.862, -5.336], [-6.153, 3.548, -5.317], [-7.673, 0.898, -5.344], [-3.073, 3.547, -5.362], [-4.613, 0.907, -5.387], [-10.773, 4.427, -4.717], [-12.305, 1.772, -4.736], [-7.694, 4.444, -4.721], [-9.225, 1.771, -4.724], [-4.608, 4.45, -4.735], [-6.142, 1.777, -4.715], [-1.54, 4.434, -4.729], [-3.076, 1.776, -4.73], [-10.765, 4.44, -2.836], [-12.303, 1.776, -2.836], [-7.69, 4.44, -2.836], [-9.227, 1.776, -2.836], [-4.614, 4.44, -2.836], [-6.152, 1.776, -2.836], [-1.538, 4.44, -2.836], [-3.076, 1.776, -2.836], [-9.227, 5.327, -2.205], [-10.765, 2.664, -2.205], [-6.152, 5.327, -2.205], [-7.69, 2.664, -2.205], [-3.076, 5.327, -2.205], [-4.614, 2.664, -2.205], [0.0, 0.0, -2.205], [-1.538, 2.664, -2.205], [-9.227, 5.327, -0.312], [-10.765, 2.664, -0.312], [-6.152, 5.327, -0.312], [-7.69, 2.664, -0.312], [-3.076, 5.327, -0.312], [-4.614, 2.664, -0.312], [0.0, 0.0, -0.312], [-1.538, 2.664, -0.312], [-10.765, 4.44, 0.312], [-12.303, 1.776, 0.312], [-7.69, 4.44, 0.312], [-9.227, 1.776, 0.312], [-4.614, 4.44, 0.312], [-6.152, 1.776, 0.312], [-1.538, 4.44, 0.312], [-3.076, 1.776, 0.312], [-10.765, 4.44, 2.199], [-12.303, 1.776, 2.199], [-7.69, 4.44, 2.199], [-9.227, 1.776, 2.199], [-4.614, 4.44, 2.199], [-6.152, 1.776, 2.199], [-1.538, 4.44, 2.199], [-3.076, 1.776, 2.199], [-12.303, 3.552, 2.83], [-1.538, 0.888, 2.83], [-9.227, 3.552, 2.83], [-10.765, 0.888, 2.83], [-6.152, 3.552, 2.83], [-7.69, 0.888, 2.83], [-3.076, 3.552, 2.83], [-4.614, 0.888, 2.83], [-12.299, 3.551, 4.734], [-1.534, 0.888, 4.725], [-9.23, 3.551, 4.734], [-10.764, 0.888, 4.732], [-6.154, 3.555, 4.724], [-7.692, 0.888, 4.725], [-3.072, 3.554, 4.724], [-4.613, 0.89, 4.718], [-10.765, 4.445, 5.362], [-12.303, 1.772, 5.358], [-7.694, 4.442, 5.352], [-9.226, 1.772, 5.358], [-4.613, 4.441, 5.341], [-6.151, 1.776, 5.339], [-1.532, 4.442, 5.352], [-3.075, 1.776, 5.339], [-6.148, 1.773, 7.222], [-3.078, 1.773, 7.221], [-4.613, 4.44, 7.225], [-1.531, 4.445, 7.246], [-7.695, 4.445, 7.246], [-12.308, 1.774, 7.258], [-9.221, 1.774, 7.258], [-10.764, 4.455, 7.266], [-1.557, 2.667, 7.86], [-7.669, 2.667, 7.861], [-10.765, 2.675, 7.863], [-6.149, 5.328, 7.86], [-3.077, 5.328, 7.859], [-4.613, 2.661, 7.848], [-12.308, 5.328, 7.912], [-9.221, 5.328, 7.913], [-1.578, 2.663, 9.744], [-7.652, 2.663, 9.746], [-10.767, 2.685, 9.74], [-6.147, 5.319, 9.744], [-3.082, 5.319, 9.744], [-4.613, 2.658, 9.726], [-0.01, 5.328, 9.836], [-9.221, 5.328, 9.836], [-0.012, 1.82, 10.348], [-9.218, 1.819, 10.348], [-6.133, 1.746, 10.413], [-3.094, 1.744, 10.415], [-4.615, 4.436, 10.374], [-1.586, 4.412, 10.433], [-7.643, 4.413, 10.435], [-10.766, 4.421, 10.474], [-0.141, 0.08, 12.352], [-9.088, 0.078, 12.353], [-4.619, 1.813, 12.497], [-0.339, 2.743, 12.536], [-8.893, 2.74, 12.538], [-4.611, 4.398, 12.73], [-6.811, 1.447, 13.494], [-2.42, 1.445, 13.484], [-6.894, 4.132, 13.651], [-2.335, 4.133, 13.661], [-10.766, 4.042, 13.946], [-10.766, 1.417, 13.957], [-4.613, 2.874, 15.045], [-0.532, 0.107, 15.146], [-8.692, 0.108, 15.143], [-0.52, 2.763, 15.166], [-8.712, 2.764, 15.167], [-4.609, 0.223, 14.965], [-6.657, 4.134, 16.433], [-10.768, 4.122, 16.551], [-2.566, 4.134, 16.439], [-6.634, 1.464, 16.39], [-10.77, 1.463, 16.56], [-2.591, 1.465, 16.394], [-8.692, 0.144, 17.839], [-0.544, 0.145, 17.852], [-4.611, 0.14, 17.759], [-8.702, 2.806, 17.854], [-0.525, 2.806, 17.86], [-4.611, 2.804, 17.793], [-6.645, 1.476, 19.154], [-10.774, 1.468, 19.222], [-2.576, 1.472, 19.172], [-6.646, 4.141, 19.164], [-10.775, 4.144, 19.217], [-2.576, 4.144, 19.18], [-8.722, 2.809, 20.538], [-0.533, 2.809, 20.554], [-4.597, 2.805, 20.522], [-8.719, 0.144, 20.546], [-0.518, 0.144, 20.59], [-4.605, 0.141, 20.515], [-6.657, 4.146, 21.851], [-10.789, 4.148, 21.924], [-2.553, 4.139, 21.926], [-6.66, 1.47, 21.847], [-10.79, 1.483, 21.936], [-2.552, 1.469, 21.916]]}, "structure_relaxed_in_r2scan": {"lattice_angstrom": [[0.0, 5.327, 0.0], [-12.303, 0.0, 0.0], [-4.357, -0.316, 37.474]], "species": ["Zn", "Zn", "Zn", "Nb", "Nb", "Nb", "Zn", "Zn", "Zn", "Zn", "Zn", "Zn", "Nb", "Nb", "Zn", "Zn", "Nb", "Zn", "Si", "Si", "Si", "Si", "Si", "Si", "Si", "Si", "C", "C", "C", "C", "C", "C", "C", "C", "Si", "Si", "Si", "Si", "Si", "Si", "Si", "Si", "C", "C", "C", "C", "C", "C", "C", "C", "Si", "Si", "Si", "Si", "Si", "Si", "Si", "Si", "C", "C", "C", "C", "C", "C", "C", "C", "Si", "Si", "Si", "Si", "Si", "Si", "Si", "Si", "C", "C", "C", "C", "C", "C", "C", "C", "Si", "Si", "Si", "Si", "Si", "Si", "Si", "Si", "C", "C", "C", "C", "C", "C", "C", "C", "Si", "Si", "Si", "Si", "Si", "Si", "Si", "Si", "C", "C", "C", "C", "C", "C", "C", "C", "Si", "Si", "Si", "Si", "Si", "Si", "Si", "Si", "C", "C", "C", "C", "C", "C", "C", "C", "Si", "Si", "Si", "Si", "Si", "Si", "Si", "Si", "C", "C", "C", "C", "C", "C", "C", "C", "Si", "Si", "Si", "Si", "Si", "Si", "Si", "Si", "Nb", "Nb", "Zn", "Zn", "Zn", "Zn", "Zn", "Zn", "Zn", "Zn", "Zn", "Zn", "Nb", "Zn", "Zn", "Nb", "Nb", "Zn", "Zn", "Zn", "Zn", "Zn", "Zn", "Zn", "Nb", "Nb", "Nb", "Zn", "Zn", "Zn", "Zn", "Zn", "Zn", "Zn", "Zn", "Zn", "Nb", "Nb", "Nb", "Zn", "Zn", "Zn", "Zn", "Zn", "Zn", "Zn", "Zn", "Zn"], "cartesian_positions_angstrom": [[-4.363, 3.107, -14.219], [-0.259, 3.121, -14.235], [-8.468, 3.115, -14.192], [-4.379, 0.446, -14.145], [-0.241, 0.457, -14.158], [-8.465, 0.452, -14.075], [-2.281, 1.739, -12.918], [-2.336, 4.489, -12.919], [-6.372, 4.403, -12.778], [-10.553, 1.829, -12.79], [-6.386, 1.753, -12.737], [-10.539, 4.479, -12.748], [-4.13, 3.054, -11.496], [-0.48, 3.174, -11.5], [-4.382, 0.443, -11.431], [-0.231, 0.457, -11.447], [-8.47, 3.115, -11.455], [-8.465, 0.45, -11.346], [-10.713, 4.056, -9.915], [-6.219, 2.179, -9.912], [-1.946, 4.576, -9.871], [-2.664, 1.673, -9.872], [-9.583, 1.825, -9.617], [-7.342, 4.399, -9.614], [-11.915, 1.879, -9.599], [-5.01, 4.325, -9.595], [-10.766, 4.403, -7.95], [-6.16, 1.823, -7.948], [-1.584, 4.442, -7.94], [-3.027, 1.786, -7.943], [-9.221, 1.756, -7.798], [-12.29, 1.738, -7.797], [-7.705, 4.454, -7.793], [-4.635, 4.454, -7.795], [-4.602, 0.93, -7.309], [-0.027, 3.552, -7.29], [-3.076, 3.548, -7.266], [-7.668, 0.909, -7.239], [-1.549, 0.87, -7.25], [-9.244, 3.549, -7.228], [-10.756, 0.842, -7.214], [-6.167, 3.561, -7.175], [-12.311, 3.555, -5.373], [-1.541, 0.88, -5.352], [-9.238, 3.551, -5.338], [-10.761, 0.865, -5.331], [-6.156, 3.549, -5.311], [-7.674, 0.896, -5.342], [-3.074, 3.548, -5.36], [-4.611, 0.907, -5.382], [-10.774, 4.429, -4.716], [-12.306, 1.771, -4.734], [-7.696, 4.444, -4.717], [-9.224, 1.771, -4.721], [-4.608, 4.449, -4.735], [-6.143, 1.776, -4.714], [-1.541, 4.437, -4.729], [-3.075, 1.778, -4.731], [-10.765, 4.44, -2.836], [-12.303, 1.776, -2.836], [-7.69, 4.44, -2.836], [-9.227, 1.776, -2.836], [-4.614, 4.44, -2.836], [-6.152, 1.776, -2.836], [-1.538, 4.44, -2.836], [-3.076, 1.776, -2.836], [-9.227, 5.327, -2.205], [-10.765, 2.664, -2.205], [-6.152, 5.327, -2.205], [-7.69, 2.664, -2.205], [-3.076, 5.327, -2.205], [-4.614, 2.664, -2.205], [0.0, 0.0, -2.205], [-1.538, 2.664, -2.205], [-9.227, 5.327, -0.312], [-10.765, 2.664, -0.312], [-6.152, 5.327, -0.312], [-7.69, 2.664, -0.312], [-3.076, 5.327, -0.312], [-4.614, 2.664, -0.312], [0.0, 0.0, -0.312], [-1.538, 2.664, -0.312], [-10.765, 4.44, 0.312], [-12.303, 1.776, 0.312], [-7.69, 4.44, 0.312], [-9.227, 1.776, 0.312], [-4.614, 4.44, 0.312], [-6.152, 1.776, 0.312], [-1.538, 4.44, 0.312], [-3.076, 1.776, 0.312], [-10.765, 4.44, 2.199], [-12.303, 1.776, 2.199], [-7.69, 4.44, 2.199], [-9.227, 1.776, 2.199], [-4.614, 4.44, 2.199], [-6.152, 1.776, 2.199], [-1.538, 4.44, 2.199], [-3.076, 1.776, 2.199], [-12.303, 3.552, 2.83], [-1.538, 0.888, 2.83], [-9.227, 3.552, 2.83], [-10.765, 0.888, 2.83], [-6.152, 3.552, 2.83], [-7.69, 0.888, 2.83], [-3.076, 3.552, 2.83], [-4.614, 0.888, 2.83], [-12.299, 3.552, 4.733], [-1.536, 0.89, 4.72], [-9.231, 3.552, 4.733], [-10.765, 0.892, 4.728], [-6.154, 3.556, 4.721], [-7.691, 0.89, 4.72], [-3.073, 3.556, 4.721], [-4.613, 0.893, 4.713], [-10.765, 4.45, 5.358], [-12.306, 1.773, 5.353], [-7.692, 4.445, 5.35], [-9.223, 1.773, 5.354], [-4.614, 4.447, 5.339], [-6.15, 1.778, 5.338], [-1.534, 4.445, 5.35], [-3.076, 1.778, 5.338], [-6.147, 1.779, 7.214], [-3.079, 1.778, 7.214], [-4.614, 4.451, 7.215], [-1.534, 4.45, 7.242], [-7.693, 4.45, 7.242], [-12.311, 1.777, 7.253], [-9.219, 1.777, 7.253], [-10.765, 4.46, 7.264], [-1.563, 2.673, 7.86], [-7.664, 2.673, 7.861], [-10.765, 2.676, 7.849], [-6.147, 5.336, 7.863], [-3.08, 5.335, 7.862], [-4.613, 2.674, 7.839], [-12.313, 5.332, 7.902], [-9.216, 5.332, 7.903], [-1.575, 2.67, 9.749], [-7.65, 2.67, 9.75], [-10.764, 2.686, 9.716], [-6.145, 5.329, 9.745], [-3.082, 5.328, 9.745], [-4.612, 2.675, 9.709], [-0.014, 5.34, 9.846], [-9.213, 5.339, 9.846], [-0.003, 1.842, 10.343], [-9.222, 1.841, 10.343], [-6.118, 1.755, 10.426], [-3.105, 1.755, 10.425], [-4.614, 4.444, 10.388], [-1.602, 4.418, 10.438], [-7.625, 4.418, 10.439], [-10.766, 4.409, 10.454], [-0.091, 0.056, 12.328], [-9.141, 0.055, 12.329], [-4.622, 1.861, 12.477], [-0.319, 2.716, 12.546], [-8.908, 2.714, 12.545], [-4.615, 4.444, 12.746], [-6.8, 1.427, 13.462], [-2.434, 1.432, 13.451], [-6.898, 4.115, 13.622], [-2.334, 4.119, 13.628], [-10.768, 4.036, 13.987], [-10.768, 1.428, 13.987], [-4.611, 2.867, 15.055], [-0.528, 0.083, 15.148], [-8.702, 0.082, 15.141], [-0.549, 2.738, 15.173], [-8.682, 2.738, 15.172], [-4.607, 0.216, 14.992], [-6.651, 4.125, 16.448], [-10.769, 4.099, 16.572], [-2.574, 4.124, 16.457], [-6.629, 1.448, 16.42], [-10.769, 1.442, 16.571], [-2.597, 1.447, 16.427], [-8.698, 0.119, 17.849], [-0.534, 0.121, 17.867], [-4.612, 0.133, 17.786], [-8.699, 2.784, 17.867], [-0.534, 2.785, 17.873], [-4.612, 2.8, 17.799], [-6.658, 1.463, 19.179], [-10.768, 1.452, 19.23], [-2.573, 1.463, 19.19], [-6.653, 4.13, 19.179], [-10.769, 4.127, 19.231], [-2.575, 4.132, 19.193], [-8.716, 2.805, 20.567], [-0.521, 2.798, 20.573], [-4.612, 2.793, 20.542], [-8.727, 0.139, 20.574], [-0.518, 0.134, 20.606], [-4.603, 0.132, 20.542], [-6.658, 4.14, 21.888], [-10.781, 4.129, 21.951], [-2.562, 4.137, 21.935], [-6.67, 1.462, 21.89], [-10.775, 1.462, 21.95], [-2.557, 1.47, 21.935]]}}], "notes_on_the_results": {"notes": ["the search could add or remove atoms at the chemical potentials given, as if from a reservoir, and the interface energy includes what that gained; had the two crystals been their only source, with pure elements left over, the same cells would give 2.02 J/m², or less if those elements reacted in turn"]}, "run_times": ["structure search with the learned potential PET-MAD, 3 runs (77 to 240 atoms): 458 to 1,353 s each on 16 vCPUs (AMD EPYC).", "r²SCAN relaxation in our DFT code, 3 runs (77 to 240 atoms): 113 to 902 s each on 16 vCPUs (AMD EPYC, Intel Xeon).", "r²SCAN single point in our DFT code (240 atoms): 1,292 s on 16 vCPUs (AMD EPYC).", "r²SCAN single point in our DFT code, 2 runs (77 to 202 atoms): 89 to 268 s each on 16 vCPUs (Intel Xeon)."]}